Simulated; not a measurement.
{"material": "amorphous SiO₂/largely crystalline HfO₂ with an oxide layer of 50% B and 50% Ra", "family": "dipole layers between amorphous silica and largely crystalline hafnia", "design": {"dopant": "Ra", "codopant": "B", "share": 50}, "added_cations_1e14_per_cm2": {"B": 3.63, "Ra": 3.63}, "method": "Learned potentials made this structure. NEP89 quenched the two films, and PET-MAD relaxed them, and then, with every mass set to 25 u, melted the middle of the stack at 5000 K, held it at 3200 K for 4.5 ps, cooled it to 1400 K in 9 ps and then to 100 K, and relaxed it. r²SCAN at 500 eV (PAW, Γ point, dipole correction) then relaxed it for up to 12 steps, towards 0.12 eV/Å. Atoms tagged 0 stayed where the potentials put them, and those tagged 2 moved as one body. The undoped stacks' and crystalline oxides' values were calculated beforehand in the DFT code, with the same PAW files. A threshold shift is the vacuum step of a blank, which is the same stack with a layer of HfO₂, less this stack's.", "check_against_measurements": "This method missed its check: for six elements, differences between mean shifts were 0.32 V off, where 0.25 was allowed and predicting no change gives 0.44. That supports a large change's direction, and not its size. The other quantities are unchecked. No measured shift was compared for B. No measured shift was compared for Ra.", "limits": "There is no silicon channel, gate metal or fixed charge, and the layer was put at the interface by hand. The potentials have no explicit long-range electrostatics. PET-MAD's energies favour large dipoles more than r²SCAN's do, so it probably exaggerates differences between layers. The slab's free faces can set its gap. The melt's height is fixed by an assumed volume for each oxide, which the added thickness mostly repeats.", "note": "This is one small glass. Its step scatters from glass to glass by 0.6 to 1.2 V, depending on the layer, so only the mean of many is a prediction. A state's shares are as the DFT code divides it among the atoms, and another division would give other shares.", "zero_of_the_shifts": "The blank only adds HfO₂ to HfO₂, which should shift nothing, yet its vacuum step lies 0.26 ± 0.05 V from that of the stack with no layer, for an unknown cause. So the zero of these shifts is unsure by about that much, and those from the blank were mostly more negative than the measured ones.", "threshold_shift_of_all_cells_V": {"mean": -0.933, "standard_error": 0.08, "cells": 128, "mean_from_the_stack_with_no_layer": -0.669}, "r2SCAN": {"vacuum_step_hafnia_less_silica_eV": -0.177, "slab_gap_eV": 4.237, "highest_filled_state_shares": {"O": 0.95, "Si": 0.0, "Hf": 0.05, "Ra": 0.0, "B": 0.0}, "lowest_empty_state_shares": {"O": 0.62, "Si": 0.06, "Hf": 0.17, "Ra": 0.12, "B": 0.03}, "threshold_shift_V": -0.37, "largest_force_left_eV_per_angstrom": 0.202, "dopants": {"B": {"effective_coordination_number": 2.95, "oxygen_bond_angstrom": 1.371, "share_of_its_oxygens_on_Si": 0.67, "share_of_its_oxygens_on_Hf": 0.25}, "Ra": {"effective_coordination_number": 6.39, "oxygen_bond_angstrom": 2.779, "share_of_its_oxygens_on_Si": 0.29, "share_of_its_oxygens_on_Hf": 0.67}}, "Si_O_Si_bridges": 43, "oxygens_on_one_Si": 10, "O_O_bonds": 0}, "structure_from_the_learned_potentials": {"cell_angstrom": [10.5, 10.5, 29.0], "elements": "O O Si Si O O O O O Si O O O Si Si Si O O Si O Si O O Si O Si O Si O O O O O O O Si Si O Si O Si Si Si O O O Si Si O Si O O O O Si O O Si O O O O O O Si O O O O O Si O Hf O O O O Hf Hf Hf O O O O O Hf O Hf O Hf O O O O Hf Hf O O Hf O O O Hf Hf Hf O O O O Hf O O Hf O O Hf Hf O O O O O O O O Hf O Hf O O O O Hf O O O Hf Hf O Hf O O Hf O O Ra O B O B O O B O Ra O O O B Ra O Ra", "tags": "010111000101001111101011001110110110000000100001010000011011101101010011221212221111212121112222121211121222112221121122122111121112122122211212111111111111111111", "positions_angstrom": [[4.548, 9.423, 6.157], [9.876, 3.535, 9.191], [1.286, 8.733, 8.766], [0.395, 2.368, 9.702], [2.323, 0.828, 11.863], [3.753, 0.154, 9.755], [8.358, 1.677, 8.327], [8.595, 7.397, 7.62], [8.01, 4.345, 7.432], [4.706, 6.151, 10.095], [7.079, 8.586, 5.667], [10.298, 1.466, 13.547], [4.397, 6.359, 8.544], [4.321, 5.8, 7.047], [5.343, 8.624, 11.906], [2.827, 10.093, 10.939], [8.816, 8.788, 9.866], [7.547, 5.332, 12.264], [8.806, 6.23, 11.74], [0.946, 1.65, 8.309], [9.345, 7.422, 9.072], [2.76, 8.645, 8.078], [6.004, 1.427, 9.583], [2.619, 2.422, 11.657], [8.089, 6.135, 5.441], [7.242, 4.876, 6.088], [6.61, 9.528, 11.394], [4.396, 1.615, 9.562], [3.812, 9.16, 11.825], [6.336, 0.711, 5.185], [5.443, 7.395, 10.83], [3.318, 5.912, 10.94], [6.229, 2.314, 7.224], [4.768, 5.402, 12.761], [0.987, 4.333, 14.142], [0.662, 1.818, 6.698], [0.393, 9.435, 6.091], [3.767, 2.085, 8.159], [6.037, 2.273, 5.627], [2.039, 2.406, 6.122], [8.977, 3.139, 7.896], [6.831, 1.205, 8.225], [9.501, 1.229, 12.2], [0.237, 0.528, 5.792], [6.647, 10.227, 7.604], [4.456, 2.57, 5.486], [3.451, 2.866, 6.742], [8.184, 9.097, 11.336], [1.895, 8.942, 5.649], [0.893, 5.896, 13.625], [9.952, 2.892, 6.613], [6.951, 3.549, 5.115], [3.434, 4.455, 7.024], [9.718, 8.455, 5.498], [8.378, 7.651, 6.033], [4.025, 2.544, 10.838], [1.544, 3.066, 10.618], [3.227, 8.516, 6.504], [8.991, 10.162, 12.227], [10.226, 5.884, 12.454], [8.176, 2.212, 12.076], [3.613, 6.975, 6.177], [2.777, 3.167, 13.073], [5.706, 4.88, 10.385], [6.135, 9.835, 6.107], [8.908, 6.232, 10.117], [0.512, 7.299, 8.942], [8.404, 7.737, 12.234], [0.296, 9.447, 7.704], [5.799, 5.492, 6.481], [6.076, 4.692, 11.953], [1.552, 9.35, 10.252], [1.478, 0.042, 22.355], [5.313, 8.797, 21.876], [9.283, 10.453, 19.877], [0.11, 0.046, 23.828], [1.216, 7.067, 20.132], [9.315, 1.792, 23.455], [1.478, 7.042, 22.354], [9.315, 8.791, 23.458], [3.719, 1.776, 18.161], [9.228, 7.058, 20.077], [1.196, 1.772, 18.144], [8.909, 5.107, 18.506], [5.358, 7.045, 23.834], [7.756, 7.001, 18.739], [8.17, 0.042, 23.884], [4.964, 5.322, 19.671], [2.59, 1.792, 22.071], [0.075, 5.438, 19.735], [3.836, 3.538, 20.063], [6.352, 1.421, 18.068], [0.111, 7.045, 23.828], [8.17, 3.543, 23.882], [4.063, 8.791, 23.459], [6.727, 7.043, 22.36], [6.423, 5.47, 18.152], [0.063, 5.298, 21.871], [2.572, 0.071, 18.565], [7.838, 1.793, 22.072], [3.922, 0.051, 20.11], [1.274, 0.034, 20.217], [7.522, 3.621, 18.319], [1.478, 3.543, 22.354], [4.973, 8.756, 19.702], [8.169, 7.042, 23.885], [5.359, 0.044, 23.833], [7.839, 5.294, 22.071], [6.554, 8.732, 18.413], [5.073, 1.731, 19.753], [7.841, 8.792, 22.072], [5.359, 3.544, 23.834], [4.062, 5.292, 23.46], [1.186, 5.02, 18.109], [8.272, 0.385, 16.59], [4.063, 1.791, 23.461], [7.764, 10.358, 18.597], [6.459, 6.979, 20.267], [0.064, 8.797, 21.872], [5.312, 5.297, 21.877], [3.974, 7.021, 19.637], [0.11, 3.544, 23.826], [2.918, 3.543, 23.882], [7.113, 1.723, 14.148], [1.128, 9.156, 18.041], [10.492, 1.668, 19.784], [6.441, 3.474, 20.045], [6.728, 0.042, 22.361], [6.497, 0.114, 20.229], [1.01, 3.519, 20.179], [7.154, 3.226, 16.388], [2.918, 0.042, 23.883], [6.606, 1.141, 15.97], [0.063, 1.797, 21.869], [2.592, 8.793, 22.068], [3.861, 9.18, 17.987], [9.314, 5.292, 23.456], [6.726, 3.543, 22.36], [5.312, 1.798, 21.876], [2.559, 3.5, 18.49], [3.922, 4.851, 17.876], [2.917, 7.042, 23.881], [10.465, 8.733, 19.654], [2.59, 5.293, 22.07], [6.134, 3.258, 12.68], [5.37, 5.002, 15.531], [5.561, 8.272, 13.47], [5.951, 8.569, 14.805], [8.953, 2.295, 18.711], [7.167, 2.373, 12.965], [2.493, 6.103, 13.164], [9.001, 8.559, 18.059], [3.488, 5.783, 12.288], [0.569, 6.94, 14.781], [2.446, 7.111, 17.062], [5.926, 9.887, 15.258], [2.792, 3.516, 15.472], [6.485, 7.552, 15.518], [2.247, 3.65, 14.279], [9.07, 8.663, 15.126], [10.184, 1.339, 10.721], [10.146, 2.605, 15.778]]}, "structure_after_r2SCAN": {"cell_angstrom": [10.5, 10.5, 29.0], "elements": "O O Si Si O O O O O Si O O O Si Si Si O O Si O Si O O Si O Si O Si O O O O O O O Si Si O Si O Si Si Si O O O Si Si O Si O O O O Si O O Si O O O O O O Si O O O O O Si O Hf O O O O Hf Hf Hf O O O O O Hf O Hf O Hf O O O O Hf Hf O O Hf O O O Hf Hf Hf O O O O Hf O O Hf O O Hf Hf O O O O O O O O Hf O Hf O O O O Hf O O O Hf Hf O Hf O O Hf O O Ra O B O B O O B O Ra O O O B Ra O Ra", "tags": "010111000101001111101011001110110110000000100001010000011011101101010011221212221111212121112222121211121222112221121122122111121112122122211212111111111111111111", "positions_angstrom": [[4.548, 9.423, 6.157], [9.868, 3.479, 9.216], [1.286, 8.733, 8.766], [0.345, 2.266, 9.718], [2.386, 0.605, 11.917], [3.779, 0.076, 9.752], [8.358, 1.677, 8.327], [8.595, 7.397, 7.62], [8.01, 4.345, 7.432], [4.711, 5.96, 10.033], [7.079, 8.586, 5.667], [10.284, 1.411, 13.373], [4.397, 6.359, 8.544], [4.321, 5.8, 7.047], [5.376, 8.296, 11.933], [2.913, 9.927, 10.944], [8.806, 8.674, 9.885], [7.495, 5.072, 12.043], [8.777, 5.961, 11.576], [0.946, 1.65, 8.309], [9.349, 7.357, 9.057], [2.76, 8.645, 8.078], [5.981, 1.419, 9.575], [2.558, 2.207, 11.725], [8.089, 6.135, 5.441], [7.242, 4.876, 6.088], [6.64, 9.241, 11.514], [4.364, 1.563, 9.564], [3.892, 8.947, 11.778], [6.336, 0.711, 5.185], [5.493, 7.136, 10.797], [3.27, 5.716, 10.761], [6.229, 2.314, 7.224], [4.702, 5.074, 12.517], [0.812, 4.067, 14.042], [0.662, 1.818, 6.698], [0.393, 9.435, 6.091], [3.767, 2.085, 8.159], [6.037, 2.273, 5.627], [2.039, 2.406, 6.122], [8.977, 3.139, 7.896], [6.831, 1.205, 8.225], [9.476, 1.026, 12.088], [0.237, 0.528, 5.792], [6.647, 10.227, 7.604], [4.456, 2.57, 5.486], [3.451, 2.866, 6.742], [8.217, 8.854, 11.389], [1.895, 8.942, 5.649], [0.8, 5.548, 13.349], [9.952, 2.892, 6.613], [6.951, 3.549, 5.115], [3.434, 4.455, 7.024], [9.718, 8.455, 5.498], [8.378, 7.651, 6.033], [3.927, 2.438, 10.856], [1.449, 2.874, 10.74], [3.227, 8.516, 6.504], [9.045, 9.939, 12.226], [10.197, 5.433, 12.137], [8.105, 1.93, 11.884], [3.613, 6.975, 6.177], [2.697, 2.877, 13.182], [5.661, 4.63, 10.178], [6.135, 9.835, 6.107], [8.852, 6.098, 9.959], [0.512, 7.299, 8.942], [8.491, 7.452, 12.194], [0.296, 9.447, 7.704], [5.799, 5.492, 6.481], [6.042, 4.409, 11.747], [1.595, 9.26, 10.264], [0.867, -0.555, 21.782], [4.702, 8.199, 21.303], [8.696, 9.919, 19.336], [-0.501, -0.551, 23.255], [0.596, 6.46, 19.496], [8.704, 1.195, 22.883], [0.866, 6.445, 21.781], [8.704, 8.193, 22.885], [3.16, 1.132, 17.586], [8.619, 6.49, 19.4], [0.6, 1.163, 17.573], [8.308, 4.581, 17.83], [4.747, 6.448, 23.261], [7.123, 6.48, 18.057], [7.559, -0.555, 23.311], [4.36, 4.744, 19.143], [1.979, 1.195, 21.499], [-0.549, 4.83, 19.125], [3.251, 2.93, 19.424], [5.824, 0.98, 17.56], [-0.501, 6.448, 23.256], [7.558, 2.946, 23.31], [3.451, 8.194, 22.886], [6.115, 6.445, 21.787], [5.812, 4.874, 17.639], [-0.548, 4.701, 21.298], [1.985, -0.51, 18.017], [7.227, 1.195, 21.499], [3.316, -0.517, 19.584], [0.687, -0.582, 19.658], [6.908, 3.081, 17.83], [0.866, 2.945, 21.782], [4.376, 8.193, 19.168], [7.558, 6.444, 23.312], [4.747, -0.553, 23.26], [7.228, 4.696, 21.498], [5.946, 8.212, 17.91], [4.458, 1.167, 19.202], [7.229, 8.194, 21.499], [4.747, 2.947, 23.261], [3.451, 4.695, 22.887], [0.518, 4.323, 17.488], [7.938, 0.112, 16.225], [3.452, 1.194, 22.888], [7.181, 9.814, 18.081], [5.89, 6.39, 19.678], [-0.548, 8.2, 21.299], [4.701, 4.7, 21.304], [3.384, 6.45, 19.147], [-0.501, 2.946, 23.254], [2.306, 2.946, 23.31], [6.733, 1.068, 13.616], [0.483, 8.639, 17.424], [9.943, 1.117, 19.232], [5.84, 2.918, 19.552], [6.116, -0.556, 21.788], [5.889, -0.447, 19.676], [0.434, 2.942, 19.634], [6.67, 2.754, 15.843], [2.307, -0.555, 23.31], [6.26, 0.699, 15.507], [-0.548, 1.2, 21.297], [1.98, 8.196, 21.495], [3.277, 8.603, 17.464], [8.703, 4.695, 22.884], [6.115, 2.946, 21.787], [4.7, 1.2, 21.303], [2.017, 2.893, 17.755], [3.341, 4.34, 17.338], [2.306, 6.445, 23.309], [9.85, 8.17, 19.073], [1.979, 4.696, 21.497], [6.069, 2.977, 12.46], [4.925, 4.625, 15.175], [5.524, 7.684, 13.412], [5.943, 7.968, 14.759], [8.412, 1.917, 18.335], [6.988, 1.954, 12.648], [2.419, 5.693, 12.966], [8.386, 8.107, 17.524], [3.422, 5.472, 12.088], [0.437, 6.686, 14.373], [1.913, 6.513, 16.73], [5.784, 9.28, 15.144], [2.076, 2.725, 15.511], [6.49, 6.96, 15.473], [1.857, 3.161, 14.277], [9.262, 8.597, 14.993], [10.132, 1.117, 10.587], [9.604, 2.557, 15.622]]}, "run_times": ["melt and quench of 2 cells with the learned potential PET-MAD, 64 runs (162 atoms): 3,363 to 5,382 s each on 4 vCPUs (AMD EPYC).", "r²SCAN relaxation, 128 runs (162 atoms): 277 to 1,927 s each on 16 vCPUs (AMD EPYC, Intel Xeon).", "HSE06 single point, 4 runs (162 atoms): 402 to 919 s each on 16 vCPUs (AMD EPYC, Intel Xeon)."]}